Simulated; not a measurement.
{"material": "Zn0.67Mg0.33O with Ca on 16.7% of the cation sites, stress-free", "series": ["Wurtzites with 8 Ca on cation sites, in a cell of 48 formula units, stress-free: the host changes", "Zn0.67Mg0.33O with 8 X on cation sites, in a cell of 48 formula units, stress-free: the element X changes", "Zn0.67Mg0.33O with n Ca on cation sites, in a cell of 48 formula units, stress-free: the number n changes"], "method": "Plane-wave PAW DFT in our DFT code, with static nuclei, in a neutral periodic cell of 48 formula units, Zn24Mg16Ca8O48. Structures were searched with the learned potential PET-MAD, which also proposed the steps, and relaxed on r²SCAN+rVV10's forces at the k-point (¼, ¼, ¼). Values in r²SCAN, PBEsol and LDA are each relaxed again in that functional, on its own lattice, and HSE06's are single points on the r²SCAN+rVV10 structures. Energies, gaps and charges are taken on four k-points that include Γ, after a search for lower electronic states, which also tries spin in the main method, and in the others if the gap is narrow. A gap is between the last filled and the first empty level there, a defect's included. The smooth cutoff is centred at 570 eV, or 510 eV in HSE06. The cell's size and c/a are free, and it keeps its hexagonal or cubic shape. The cations are in one fixed quasi-random arrangement. Coordinations are Hoppe's effective ones, with their weighted bond lengths. The layered structure is the wurtzite's own cell, relaxed with each column's mean buckling held at zero, so it needn't be a minimum. Rock salt and zinc blende have a quasi-random arrangement of their own. Two cells' levels are lined up by the mean electrostatic potential at their O atoms. There is no vibrational, surface or interface energy.", "known_errors": ["The checks against measurements give mean differences, for r²SCAN+rVV10 unless another method is named. Our marks were set beforehand. A value's is in brackets, and changes between compositions or stresses have to be within 50% of their size, with 80% going the right way.", "The lattice constant a, against AlScN and GaScN films: 0.8% off on 13 values (mark 1%); the changes are 31% off; 9 of 9 go the right way. This met our marks.", "The ratio c/a, against AlScN, AlBN, GaScN and ZnMgO films: 0.9% off on 20 values (mark 1.5%); the changes are 33% off; 12 of 12 go the right way. This met our marks.", "The HSE06 gap, against AlScN, AlBN, AlYN and ZnMgO films: 12% off on 13 values (mark 10%); the changes are 39% off; 7 of 8 go the right way. This missed our marks.", "The dopant's share past which rock salt is lower than wurtzite, against where it first appears in films: 33% off on 4 values (mark 25%). This missed our marks. It's 49% against 35 to 40% in AlScN, 37% against 58% in ZnMgO, and 19% against 30% in AlCrN.", "Other dopants weren't checked, nor the effects of vacancies or strain.", "VASP's r²SCAN+rVV10 differs by 1% on 7 energies (of 339 meV per formula unit on average).", "In undoped crystals, on 33 energies (of 350 meV per formula unit on average), the differences from the RPA are 3% for r²SCAN+rVV10, 5% for r²SCAN, 9% for PBEsol, 6% for LDA and 4% for HSE06.", "A doped cell's stress-free phases are searched twice, the second time harder. So a lower form may remain.", "Another quasi-random arrangement of the dopants changed 36 energies between phases by 5% on average, and 27 meV per formula unit at most."], "energy_over_the_wurtzite_phase_meV_per_formula_unit": {"layered hexagonal (held flat)": {"r²SCAN+rVV10": 13.2, "r²SCAN": 23.8, "PBEsol": 22.3, "LDA": 12.9, "HSE06": 36.5, "methods_agree_on_the_sign": "yes"}, "rock salt": {"r²SCAN+rVV10": -42.5, "r²SCAN": 4.6, "PBEsol": 6.5, "LDA": -23.4, "HSE06": 54.7, "methods_agree_on_the_sign": "no"}, "zinc blende": {"r²SCAN+rVV10": 43.2, "r²SCAN": 42.9, "PBEsol": 39.6, "LDA": 40.0, "HSE06": 45.2, "methods_agree_on_the_sign": "yes"}}, "lowest_of_these": {"r²SCAN+rVV10": "rock salt", "r²SCAN": "wurtzite", "PBEsol": "wurtzite", "LDA": "rock salt", "HSE06": "wurtzite"}, "changes": {"from": "ZnO with Mg on 33.3% of the cation sites, stress-free", "the layered hexagonal (held flat) phase's energy over the wurtzite phase's, in meV per formula unit": {"r²SCAN+rVV10": -29.0, "r²SCAN": -29.9, "PBEsol": -33.0, "LDA": -37.0, "HSE06": -30.9, "methods_agree_on_the_sign": "yes"}, "the rock salt phase's energy over the wurtzite phase's, in meV per formula unit": {"r²SCAN+rVV10": -58.0, "r²SCAN": -60.4, "PBEsol": -66.4, "LDA": -74.2, "HSE06": -61.9, "methods_agree_on_the_sign": "yes"}, "the zinc blende phase's energy over the wurtzite phase's, in meV per formula unit": {"r²SCAN+rVV10": 14.8, "r²SCAN": 14.1, "PBEsol": 15.0, "LDA": 16.2, "HSE06": 11.6, "methods_agree_on_the_sign": "yes"}, "the wurtzite phase's gap, in eV": {"r²SCAN+rVV10": 0.41, "r²SCAN": 0.4, "PBEsol": 0.42, "LDA": 0.43, "HSE06": 0.33, "methods_agree_on_the_sign": "yes"}, "the wurtzite phase's last filled and first empty levels, in eV": {"HSE06": [-0.35, -0.02]}}, "phases": {"wurtzite": {"search": "PET-MAD relaxed 51 starts, of which 51 kept this phase, and r²SCAN+rVV10 refined 2.", "r²SCAN+rVV10": {"a_A": 3.343, "c_A": 5.143, "c_over_a": 1.538, "mean_u": 0.3943, "least_and_most_buckling_of_a_column_A": [0.43, 0.6], "volume_per_cation_site_A3": 24.89, "by_element": {"Zn": {"coordination": 4.0, "bond_A": 1.98, "bader_charge_e": 1.26}, "Mg": {"coordination": 4.0, "bond_A": 1.976, "bader_charge_e": 1.73}, "Ca": {"coordination": 4.1, "bond_A": 2.205, "bader_charge_e": 1.52}, "O": {"coordination": 3.8, "bond_A": 1.998, "bader_charge_e": -1.46}}}, "r²SCAN": {"a_A": 3.349, "c_A": 5.174}, "PBEsol": {"a_A": 3.344, "c_A": 5.176}, "LDA": {"a_A": 3.306, "c_A": 5.099}, "gap_eV": {"r²SCAN+rVV10": 2.44, "r²SCAN": 2.47, "PBEsol": 1.9, "LDA": 2.02, "HSE06": 3.67}}, "layered hexagonal (held flat)": {"r²SCAN+rVV10": {"a_A": 3.528, "c_A": 4.399, "c_over_a": 1.247, "mean_u": 0.5, "least_and_most_buckling_of_a_column_A": [0.0, 0.0], "volume_per_cation_site_A3": 23.7, "by_element": {"Zn": {"coordination": 4.6, "bond_A": 2.049, "bader_charge_e": 1.28}, "Mg": {"coordination": 4.7, "bond_A": 2.045, "bader_charge_e": 1.74}, "Ca": {"coordination": 4.9, "bond_A": 2.23, "bader_charge_e": 1.51}, "O": {"coordination": 4.6, "bond_A": 2.069, "bader_charge_e": -1.47}}}, "r²SCAN": {"a_A": 3.536, "c_A": 4.413}, "PBEsol": {"a_A": 3.533, "c_A": 4.413}, "LDA": {"a_A": 3.491, "c_A": 4.352}, "gap_eV": {"r²SCAN+rVV10": 2.17, "r²SCAN": 2.21, "PBEsol": 1.64, "LDA": 1.75, "HSE06": 3.38}, "last_filled_and_first_empty_levels'_shifts_from_the_wurtzite_phase_eV": {"HSE06": [0.39, 0.11]}}, "rock salt": {"search": "PET-MAD relaxed 51 starts, of which 51 kept this phase, and r²SCAN+rVV10 refined 2.", "r²SCAN+rVV10": {"a_A": 4.334, "volume_per_cation_site_A3": 20.35, "by_element": {"Zn": {"coordination": 5.7, "bond_A": 2.14, "bader_charge_e": 1.3}, "Mg": {"coordination": 5.9, "bond_A": 2.124, "bader_charge_e": 1.75}, "Ca": {"coordination": 5.9, "bond_A": 2.268, "bader_charge_e": 1.5}, "O": {"coordination": 5.7, "bond_A": 2.151, "bader_charge_e": -1.49}}}, "r²SCAN": {"a_A": 4.346}, "PBEsol": {"a_A": 4.343}, "LDA": {"a_A": 4.289}, "gap_eV": {"r²SCAN+rVV10": 2.72, "r²SCAN": 2.72, "PBEsol": 2.01, "LDA": 2.23, "HSE06": 3.86}, "last_filled_and_first_empty_levels'_shifts_from_the_wurtzite_phase_eV": {"HSE06": [0.42, 0.61]}}, "zinc blende": {"search": "PET-MAD relaxed 51 starts, of which 51 kept this phase, and r²SCAN+rVV10 refined 2.", "r²SCAN+rVV10": {"a_A": 4.641, "volume_per_cation_site_A3": 24.99, "by_element": {"Zn": {"coordination": 4.0, "bond_A": 1.981, "bader_charge_e": 1.25}, "Mg": {"coordination": 4.0, "bond_A": 1.969, "bader_charge_e": 1.73}, "Ca": {"coordination": 4.0, "bond_A": 2.202, "bader_charge_e": 1.52}, "O": {"coordination": 3.8, "bond_A": 1.997, "bader_charge_e": -1.46}}}, "r²SCAN": {"a_A": 4.654}, "PBEsol": {"a_A": 4.65}, "LDA": {"a_A": 4.592}, "gap_eV": {"r²SCAN+rVV10": 2.28, "r²SCAN": 2.32, "PBEsol": 1.76, "LDA": 1.86, "HSE06": 3.53}, "last_filled_and_first_empty_levels'_shifts_from_the_wurtzite_phase_eV": {"HSE06": [0.03, -0.11]}}}, "r²SCAN+rVV10_structure_of_the_wurtzite_phase": {"cell_A": [[10.03, 0.0, 0.0], [0.0, 11.581, 0.0], [0.0, 0.0, 10.287]], "fractional_positions": {"Zn": "0.0039 0.9979 0.9992; 0.1684 0.2424 0.0143; 0.9936 0.1602 0.2424; 0.0019 0.9988 0.4987; 0.0028 0.1562 0.7531; 0.1706 0.9200 0.2523; 0.0151 0.5079 0.4999; 0.0058 0.6746 0.7667; 0.1675 0.9173 0.7490; 0.3449 0.1626 0.2506; 0.4996 0.4160 0.2572; 0.4993 0.2534 0.5034; 0.3365 0.5025 0.0091; 0.4973 0.7541 0.0047; 0.4981 0.9158 0.2452; 0.4903 0.7510 0.4976; 0.4913 0.9194 0.7589; 0.8365 0.2461 0.9997; 0.6623 0.1742 0.2401; 0.8328 0.2441 0.4955; 0.6612 0.1633 0.7584; 0.8298 0.9241 0.2435; 0.6604 0.4941 0.4992; 0.8366 0.9256 0.7619", "Mg": "0.1701 0.4160 0.2388; 0.9987 0.4926 0.0090; 0.1737 0.7540 0.9949; 0.1729 0.7533 0.5071; 0.3279 0.9989 0.0023; 0.4893 0.2482 0.9954; 0.3341 0.9920 0.4996; 0.3291 0.1588 0.7521; 0.4923 0.4115 0.7412; 0.3384 0.6730 0.2507; 0.3345 0.5092 0.4940; 0.3316 0.6691 0.7501; 0.6635 0.0035 0.9997; 0.8346 0.4093 0.2671; 0.8284 0.7584 0.0028; 0.6589 0.6668 0.2569", "Ca": "0.1685 0.2445 0.4782; 0.1774 0.4148 0.7636; 0.0058 0.6702 0.2317; 0.6612 0.0136 0.4974; 0.8412 0.4039 0.7231; 0.6629 0.4914 0.0013; 0.8410 0.7517 0.5006; 0.6577 0.6735 0.7416", "O": "0.0035 0.9964 0.1915; 0.1701 0.2433 0.2127; 0.9825 0.1564 0.4332; 0.1733 0.4296 0.4349; 0.0021 0.9948 0.6935; 0.1646 0.2350 0.6960; 0.0037 0.1642 0.9488; 0.1691 0.4127 0.9816; 0.9945 0.4825 0.1982; 0.1902 0.7632 0.1838; 0.0220 0.6665 0.4441; 0.1670 0.9169 0.4468; 0.0114 0.5200 0.6942; 0.1684 0.7523 0.7020; 0.0005 0.6662 0.9699; 0.1670 0.9173 0.9419; 0.3342 0.0018 0.1929; 0.4964 0.2565 0.1867; 0.3576 0.1516 0.4422; 0.4928 0.4160 0.4495; 0.3310 0.9993 0.6925; 0.4943 0.2435 0.6988; 0.3283 0.1617 0.9452; 0.4769 0.4072 0.9323; 0.3384 0.5058 0.2019; 0.5012 0.7506 0.1966; 0.3295 0.6709 0.4414; 0.4891 0.9089 0.4361; 0.3462 0.5109 0.6849; 0.4765 0.7650 0.6889; 0.3350 0.6650 0.9432; 0.4952 0.9199 0.9525; 0.6609 0.0070 0.1952; 0.8330 0.2497 0.1932; 0.6630 0.1942 0.4299; 0.8411 0.4173 0.4650; 0.6621 0.9960 0.7168; 0.8314 0.2157 0.6861; 0.6621 0.1710 0.9511; 0.8495 0.4059 0.9400; 0.6704 0.4973 0.2191; 0.8137 0.7586 0.1986; 0.6518 0.6600 0.4536; 0.8417 0.9276 0.4333; 0.6532 0.4895 0.6940; 0.8492 0.7621 0.7175; 0.6641 0.6776 0.9561; 0.8325 0.9238 0.9554"}}, "run_times": ["one phase's search with PET-MAD, and its r²SCAN+rVV10 relaxations in our DFT code, 6 runs (96 atoms): 103 to 151 s each on 8 vCPUs (AMD EPYC, AMD EPYC 9755, Intel Xeon).", "one route's r²SCAN+rVV10 relaxations and elastic bands in our DFT code, with starts and steps from PET-MAD (96 atoms): 568 s on 8 vCPUs (AMD EPYC 9755).", "r²SCAN+rVV10 single points in our DFT code, with a search for lower electronic states and Bader charges (96 atoms): 771 s on 8 vCPUs (AMD EPYC 9755).", "the phases, bands and saddle relaxed again in r²SCAN, in our DFT code, with steps from PET-MAD (96 atoms): 566 s on 8 vCPUs (AMD EPYC 9755).", "r²SCAN single points in our DFT code, with a search for lower electronic states (96 atoms): 157 s on 8 vCPUs (AMD EPYC 9755).", "the phases, bands and saddle relaxed again in PBEsol, in our DFT code, with steps from PET-MAD (96 atoms): 426 s on 8 vCPUs (AMD EPYC 9755).", "PBEsol single points in our DFT code, with a search for lower electronic states (96 atoms): 138 s on 8 vCPUs (AMD EPYC 9755).", "the phases, bands and saddle relaxed again in LDA, in our DFT code, with steps from PET-MAD (96 atoms): 361 s on 8 vCPUs (AMD EPYC 9755).", "LDA single points in our DFT code, with a search for lower electronic states (96 atoms): 119 s on 8 vCPUs (AMD EPYC 9755).", "HSE06 single points in our DFT code, with a search for lower electronic states (96 atoms): 41 s on one H100."]}